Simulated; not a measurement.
{"step": "CH3C(C)CH2* + O* → CH3C(C)CH* + OH*", "face": "W(110)", "about": "Part of a network of reactions for the thermal atomic layer deposition of W on itself. The slab was cut from the crystal at rev-vdW-DF2's lattice (a = 3.172 Å), and is 6.7 Å thick, with its lowest 50% of atoms held. In rev-vdW-DF2's tests of this slab with Cl, CO and an adatom, a finer k-mesh than the energies' moved an energy of adsorption by up to 0.04 eV (2.1%), a wider cell (where the site was the same) by 0.010 eV (0.5%), and more held layers by 0.02 eV (0.8%), where the percentages are of those energies' mean size.", "method": "Plane-wave PAW DFT in our DFT code. rev-vdW-DF2 made the structures and vibrations, from starts that learned potentials proposed, and r²SCAN+rVV10, optB88-vdW and RPBE are single points on those structures. optB88-vdW is close kin to rev-vdW-DF2, so their agreement shows little, and RPBE has no dispersion, so it binds large fragments too weakly. A star marks what is adsorbed. Each fragment is alone in its cell on a clean face, where a film that grows is crowded and rough. Energies are electronic, with no zero-point energy unless they say so. The slab is W64, with its lowest 32 atoms held, in a cell of 1.14 nm² by 25 Å, with a dipole correction. Its k-mesh is 3×3 for structures and 3×3 for energies, which are extrapolated from a Gaussian smearing of 0.2 eV. Each energy had a search for lower electronic states. rev-vdW-DF2's also tested for a magnet, and the other methods have spin only where it found one. Wavenumbers are with the slab held still, so by the reduced mass the stretch of a bond to one of its atoms is too low, by up to about half where that atom is much the lighter. Reactants and products are each at their lowest found, and apart, from runs that aren't among those timed here. Atoms count as bonded within 1.22 times the sum of their covalent radii plus 0.1 Å, and hollows of different stacking aren't told apart.", "search": "The learned potential PET-MAD began 18 scans and 40 guesses with the bonds half made, and refined the lowest, which it also tried at 24 other places. Another learned potential climbed from 32 copies of the lowest tops. DFT tried 2 of the lowest paths, and a lower one may exist. Moves between sites and conformers are taken to be faster than the step. One calculator jumped between all these structures, which is the likely cause of any warning on its trajectory's energy.", "known_errors": ["Against 15 barriers of small molecules on Ru, Rh, Ir and NiAl, derived from measurements (three are those of functionals that match molecular beams, one of them RPBE), the mean absolute error was 0.41 eV (46% of the mean size) in rev-vdW-DF2, 0.50 (55%) in r²SCAN+rVV10, 0.35 (39%) in optB88-vdW and 0.16 (18%) in RPBE. On average rev-vdW-DF2 put the 7 from the gas 0.56 eV (77%) too low, the 5 splittings on the surface 0.29 eV (31%) too low and the 3 recombinations 0.28 eV (22%) too high. In rev-vdW-DF2, 29 differences between them of over 0.2 eV (0.87 on average) were 58% off, and 86% had the right sign. So rev-vdW-DF2 missed our pass mark (0.2 eV and 25%, with differences under 50% off and 85% right in sign). RPBE met it. Trends between faces are barely tested. No measured case had a halogen, a precursor or a large ligand, or was on Mo or a silicide.", "A random 162 steps were searched again on PET-MAD alone, about three times as hard and from another seed. In rev-vdW-DF2 its top was over 0.1 eV lower (about 14% of a typical barrier) in 24, and that much higher in 11. Only 10 of the lower ones were converged saddles that lead to the products, and those were at most 0.5 eV lower.", "As a test of the program alone, VASP made r²SCAN+rVV10 single points on the same structures for 1099 steps of smaller fragments without spin. Its barriers differed from our DFT code's by a mean 0.004 eV (0.6% of their mean size), and by at most 0.03."], "outcome": "The top is a saddle that was converged on DFT's forces, with a negative curvature along its mode. DFT relaxations from its two sides gave the structures before and after it. Those could stop at 0.05 eV/Å, so either may be a shelf and no true minimum.", "top_above_the_reactants_eV": {"rev-vdW-DF2": 1.25, "r²SCAN+rVV10": 1.32, "optB88-vdW": 1.28, "RPBE": 1.29, "range": "0.07 eV, 5% of their mean size (0.07 eV without RPBE)"}, "reaction_energy_eV": {"rev-vdW-DF2": 0.73, "r²SCAN+rVV10": 0.64, "optB88-vdW": 0.78, "RPBE": 0.71, "range": "0.14 eV, 20% of their mean size (0.14 eV without RPBE)", "signs": "agree"}, "rates": {"about": "By transition-state theory, at kT/h over the highest in free energy of the top and the two sides, with no tunnelling, diffusion or count of equivalent paths. Where two fragments meet, a constant is per site, and is to be multiplied by both coverages. The adsorbate's atoms vibrate harmonically on a rigid slab, with imaginary modes and those under 50 cm⁻¹ raised to that, which understates the entropy of what is loosely bound.", "°C": [200, 300, 400], "forward": {"rev-vdW-DF2_zero_point_change_to_the_top_eV": -0.1, "rev-vdW-DF2_prefactor_over_the_top_at_300_°C_per_s": "9.6e+12", "log10_rate_constant_per_s": {"rev-vdW-DF2": [0.7, 2.9, 4.5], "r²SCAN+rVV10": [0.0, 2.3, 3.9], "optB88-vdW": [0.4, 2.6, 4.2], "RPBE": [0.3, 2.5, 4.1], "range": [0.7, 0.6, 0.6], "range_without_RPBE": [0.7, 0.6, 0.6]}}, "backward": {"rev-vdW-DF2_zero_point_change_to_the_top_eV": -0.08, "rev-vdW-DF2_prefactor_over_the_top_at_300_°C_per_s": "2.0e+12", "log10_rate_constant_per_s": {"rev-vdW-DF2": [7.6, 8.4, 9.0], "r²SCAN+rVV10": [5.9, 7.0, 7.8], "optB88-vdW": [7.9, 8.6, 9.1], "RPBE": [7.0, 7.9, 8.5], "range": [2.0, 1.6, 1.3], "range_without_RPBE": [2.0, 1.6, 1.3]}}}, "in_rev-vdW-DF2": {"apart": {"CH3C(C)CH2*": "C to 3 W; C to 1 W; C to 2 W; H to 1 W", "O*": "O to 3 W", "CH3C(C)CH*": "C to 3 W (×2); C to 2 W", "OH*": "O to 3 W"}, "along_the_path": {"before": {"eV_against_the_top_on_the_structures_mesh": -0.92, "parting_C3–H5_Å": 1.13, "forming_H5–O10_Å": 2.22, "bonded": "C to 3 W; C to 1 W; C to 2 W; H to 1 W; O to 3 W"}, "top": {"eV_against_the_top_on_the_structures_mesh": 0.0, "parting_C3–H5_Å": 1.52, "forming_H5–O10_Å": 1.2, "bonded": "C to 3 W; C to 1 W; C to 2 W; H to 1 W; O to 3 W"}, "after": {"eV_against_the_top_on_the_structures_mesh": -0.35, "parting_C3–H5_Å": 2.62, "forming_H5–O10_Å": 0.98, "bonded": "C to 3 W; C to 1 W; C to 2 W; O to 2 W"}}, "at_the_top": {"bonds_to_the_slab_Å": {"C1–W(s)": [2.03, 2.18, 2.19], "C2–W(s)": [2.34], "C3–W(s)": [2.22, 2.38], "H5–W(s)": [2.08], "O10–W(s)": [2.07, 2.1, 2.38]}, "own_bonds_Å": {"C1–C2": 1.42, "C2–C3": 1.44, "C2–C6": 1.5, "H5–O10": 1.2}, "bader_charge_e": -2.16, "bader_charges_e": {"C1": -0.9, "C2": -0.08, "C3": -0.59, "C6": 0.03, "O10": -1.13}, "work_function_eV": {"clean": 5.02, "with_it": 4.55}, "d_band_centre_of_the_bonded_atoms_when_clean_eV": 0.0, "largest_move_of_a_slab_atom_Å": 0.15, "wavenumbers_cm-1": "1275i 97 133 169 212 277 339 372 415 447 515 532 561 650 854 893 985 995 1068 1101 1233 1325 1346 1393 1422 1426 2932 2993 2999 3026", "structure_Å": "C1 0.00 0.00 1.36; C2 0.24 -1.06 2.28; C3 1.30 -1.97 1.92; H4 1.43 -2.83 2.58; H5 2.38 -0.90 1.91; C6 -0.58 -1.24 3.52; H7 -0.69 -2.31 3.78; H8 -0.10 -0.74 4.37; H9 -1.58 -0.80 3.40; O10 2.87 0.07 1.40; W(s) -0.23 -1.76 0.10; W(s) -1.25 0.92 0.05; W(s) 1.52 0.88 0.06; W(s) 2.55 -1.87 0.08; W(s) 4.32 0.79 0.07"}}, "run_times": ["a search for a fragment's poses with the learned potential PET-MAD (73 atoms): 256 s on 16 vCPUs (Intel Xeon).", "a search for a step's saddles with the learned potential PET-MAD (74 atoms): 1,409 s on 16 vCPUs (Intel Xeon).", "rev-vdW-DF2 search for a saddle and its ends in our DFT code, with the learned potential PET-MAD choosing the steps (74 atoms): 1,332 s on 16 vCPUs (AMD EPYC).", "rev-vdW-DF2 relaxation of a slab in our DFT code (64 atoms): 78 s on 16 vCPUs (Intel Xeon).", "rev-vdW-DF2 single point on a slab in our DFT code, with a search for lower electronic states, 3 runs (64 to 74 atoms): 122 to 1,262 s each on 16 vCPUs (AMD EPYC, Intel Xeon).", "r²SCAN+rVV10 single point on a slab in our DFT code, with a search for lower electronic states, 2 runs (64 to 74 atoms): 151 to 355 s each on 16 vCPUs (AMD EPYC, Intel Xeon).", "optB88-vdW single point on a slab in our DFT code, with a search for lower electronic states, 2 runs (64 to 74 atoms): 45 to 51 s each on 16 vCPUs (AMD EPYC).", "RPBE single point on a slab in our DFT code, with a search for lower electronic states, 2 runs (64 to 74 atoms): 29 to 202 s each on 16 vCPUs (AMD EPYC, Intel Xeon).", "searches for saddles and their ends with a learned potential, and not DFT (74 atoms): 17 s on one shared H100.", "rev-vdW-DF2 force constants of an adsorbate by finite differences in our DFT code, 2 runs (74 atoms): 804 to 1,245 s each on 16 vCPUs (AMD EPYC)."]}